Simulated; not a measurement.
{"formula": "Ti3Ru2Au", "space_group": "P4/mmm", "property": "Bader charges", "method": {"name": "r²SCAN, with Bader's analysis of the density", "program": "our DFT code", "known_error": "In our tests on over 100 crystals, our DFT code's and VASP's mean charges of an element differed by 0.01 e in the median, and by about 0.3 e at most, in perchlorates, where our DFT code's match a calculation with all the electrons."}, "notes": ["A Bader charge is not an oxidation state: in a salt it's usually smaller, and in an alloy it also counts how the atoms share the space.", "Our own script averages the atoms' charges, and gives any maximum of the density on a bond between two like atoms of a non-metal or metalloid to those atoms.", "Electrons between the atoms, as in an electride, count as an atom's unless the density has a maximum there.", "The values leave out spin–orbit coupling."], "values": {"mean_charges_e": {"Ti": 1.43, "Ru": -1.51, "Au": -1.27}, "mean_basin_volumes_Å3": {"Ti": 9.6, "Ru": 20.1, "Au": 22.7}}, "structure": {"cell": {"a": 3.054, "c": 9.851}, "sites": [["Ti", "1a", 0, 0, 0], ["Ti", "2g", 0, 0, 0.3114], ["Ru", "2h", 0.5, 0.5, 0.1576], ["Au", "1d", 0.5, 0.5, 0.5]], "relaxed_in": "r²SCAN", "starting_structure": "a calculated one from the Alexandria database"}, "ground_state": {"method": "r²SCAN", "program": "our DFT code", "energy_above_hull_meV_per_atom": 77, "magnetic_order": "none"}, "run_times": {"this_property": ["Our DFT code, r²SCAN single point with Bader charges (6 atoms, 972 k-points): 18 s on 4 vCPUs (AMD EPYC)."]}}